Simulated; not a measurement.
{"formula": "SrHg", "space_group": "Pm-3m", "property": "optical response and colour of a metal", "method": {"name": "r²SCAN", "program": "dft", "known_error": "In our tests on 21 metals, its reflectance near 633 nm missed the measured one by 4 percentage points in the median, but by 19 to 28 in copper, TiN and AuAl₂, and in an earlier test by 38 in VN."}, "notes": ["The spectrum is that of independent particles, without local fields or spin–orbit coupling. The free electrons' damping isn't calculated, but taken as 0.1 eV. The transitions between bands are smeared by 0.1 eV, and their lifetimes, which would smooth peaks and dips, are left out.", "A reflectance is a flat surface's at normal incidence, and the colour is that of its mirror reflection in daylight. They and ε are means over polarisations. The film is free-standing and has that mean ε, and the sunlight is AM1.5G. The sphere is far smaller than the wavelength, and a value for a range is a mean over photon energy.", "The lowest plasmon is taken as the first energy at which ε₁ rises through zero with an ε₂ under 2, or under 5 if that zero is sharp. The strongest peak of energy loss can lie far higher."], "caution": "The crystal's structure or ground state is in some doubt; see the notes after the results.", "values": {"unscreened_plasma_energy_of_free_electrons_eV": 5.43, "lowest_plasmon_eV": 3.99, "interband_onset_eV": null, "width_of_clear_window_above_plasmon_eV": 0.0, "reflectance_percent": {"450 nm": 60, "550 nm": 67, "633 nm": 71, "650 nm": 72}, "permittivity_at_633_nm": {"ε1": -9.6, "ε2": 7.3}, "interband_ε2": {"0.5 eV": 50, "0.75 eV": 49, "1 eV": 19, "1.25 eV": 12, "1.5 eV": 13, "2 eV": 6.9, "3 eV": 3.4, "5 eV": 5.9}, "plasmonic_quality_−ε1/ε2_at_633_nm": 1.3, "colour_CIELAB": {"L*": 85, "a*": 0, "b*": 6, "C*": 6}, "sunlight_absorbed_by_an_opaque_piece_percent": 28, "daylight_through_a_10_nm_film_percent": 48, "absorption_of_a_small_sphere_in_water_um2_per_um3": {"400 to 700 nm": 46, "700 to 1350 nm": 5.1}, "mean_interband_ε2_from_800_to_2500_nm": 27}, "structure": {"cell": {"a": 3.969}, "sites": [["Sr", "1a", 0, 0, 0], ["Hg", "1b", 0.5, 0.5, 0.5]], "relaxed_in": "r²SCAN", "starting_structure": "a measured one from the Crystallography Open Database"}, "ground_state": {"method": "r²SCAN", "program": "dft", "energy_above_hull_meV_per_atom": 0, "magnetic_order": "none"}, "notes_on_the_results": {"notes": ["With the transitions between bands, the lowest plasmon lies at 3.99 eV, where the mean ε₁ rises through zero and ε₂, with the free electrons' part, is 1.9.", "Up to 8 eV, the mean ε₂ of the transitions between bands has local peaks of 51 at 0.6 eV and 6.1 at 5.1 eV. It is already over 1 at 0.3 eV, the lowest energy that is looked at, so no onset is given. It is over 1 at the plasmon, so no clear window, in which it would stay under 1, opens there.", "Between 0.5 and 5 eV, a small sphere of it in water absorbs with its most prominent peak at 3.29 eV, where its cross-section for each volume is 114 μm² per μm³ and ε is −2.6 + 2.8i. The sphere's plasmon needs ε₁ near −3.5 and a small ε₂.", "The remaining notes are on the crystal's structure and ground state.", "Learned potentials relaxed some other structures of this formula and put them higher, and DFT didn't calculate them, so one may still be lower."]}, "run_times": {"this_property": ["r²SCAN single point with independent-particle optics (2 atoms, 11×11×11 k-mesh, 23 empty bands): 22 s on 4 vCPUs (AMD EPYC)."]}}